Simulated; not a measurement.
{"formula": "CsCrUO6", "space_group": "P2_1/c", "property": "band gap", "method": {"name": "HSE06, without phonons or spin–orbit coupling, but for the values that name the coupling", "program": "dft", "known_error": "In our tests on 44 magnetic insulators of 3d metals, HSE06 missed the measured gap, mostly an edge of absorption, by 0.7 eV on average, and was usually too wide."}, "notes": ["Excitations within a partly filled d shell can absorb light far below this gap.", "That is with the moments along c, and is only an estimate, since a magnet's band edges may be other states in the two methods.", "Coordinates of k are in the reciprocal axes of the conventional cell.", "The remaining notes are on the crystal's structure and ground state.", "r²SCAN+U can choose the wrong magnetic order, or give one to a crystal that really has none."], "caution": "The crystal's structure or ground state is in some doubt; see the notes after the results.", "values": {"band_gap_eV": 3.5, "gap_type": "direct", "valence_top_at": "zone-boundary point k = (0.5, 0.5, −0.5)", "conduction_bottom_at": "zone-boundary point k = (0.5, 0.5, −0.5)", "least_direct_gap_eV": 3.5, "band_gap_with_spin_orbit_eV": 3.32, "sizes_of_the_largest_moments_within_atomic_spheres_μB": {"Cr": 0.82, "O": 0.12}}, "structure": {"cell": {"a": 7.405, "b": 8.36, "c": 10.562, "beta": 106.36}, "sites": [["Cs", "4e", 0.0398, 0.2357, 0.3672], ["Cr", "4e", 0.3941, 0.6431, 0.9431], ["U", "4e", 0.4883, 0.0177, 0.1777], ["O", "4e", 0.1758, 0.6329, 0.9277], ["O", "4e", 0.2376, 0.0555, 0.1206], ["O", "4e", 0.2623, 0.0213, 0.7602], ["O", "4e", 0.4293, 0.7105, 0.7878], ["O", "4e", 0.4651, 0.0594, 0.3956], ["O", "4e", 0.4749, 0.6592, 0.5068]], "relaxed_in": "r²SCAN+U (U = 1 eV on Cr and 1 eV on uranium)", "starting_structure": "a measured one from the Crystallography Open Database"}, "ground_state": {"method": "r²SCAN+U", "program": "dft", "energy_above_hull_meV_per_atom": 0, "band_gap_eV": 1.91, "band_gap_with_spin_orbit_eV": 1.74, "magnetic_order": "antiferromagnetic"}, "notes_on_the_results": {"notes": ["The valence bands are as high at the zone-boundary point k = (0, 0.5, 0.5), to within 0.01 eV.", "A uranyl group also absorbs light from about 2.5 eV (Skrodzki et al., 2018, Sci. Rep. 8, 11629), by an excitation within the group, which a band gap leaves out.", "The gap with spin–orbit coupling is HSE06's, less the 0.18 eV that the coupling takes from the gap in r²SCAN+U on this structure.", "The remaining notes are on the crystal's structure and ground state.", "The ground state's band edges weren't searched for again with spin–orbit coupling, so its gap with that may be too wide."]}, "run_times": {"this_property": ["HSE06 single point with band energies (36 atoms, 12 k-points, bands at 8 k-points, spin-polarised): 29 min on 16 vCPUs (AMD EPYC)."]}}